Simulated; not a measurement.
{"formula": "Tl4TiS4", "space_group": "P2_1/c", "property": "band gap", "method": {"name": "HSE06, without phonons or spin–orbit coupling, but for the values that name the coupling", "program": "dft", "known_error": "In our tests on 56 compounds of Tl, Pb or Bi, HSE06 without spin–orbit coupling missed the measured gap by 0.5 eV on average, and was usually too wide."}, "notes": ["HSE06's band edges were sought on its k-mesh, at points where the ground state's bands lie at or near their edges, and where its own levels pointed to a narrower gap. So a place that symmetry doesn't fix is usually taken from those bands, and is only rough.", "The change that spin–orbit coupling makes to the gap is from HSE06 made self-consistent with it.", "HSE06's band edges weren't searched for again with the coupling, so its gap with that may really be narrower.", "In our tests on 16 gaps under 4 eV, HSE06 with the coupling was 0.2 eV narrower than measured on average, and it can be 1 eV narrower in an ionic crystal.", "Coordinates of k are in the reciprocal axes of the conventional cell."], "caution": "The crystal's structure or ground state is in some doubt; see the notes after the results.", "structure": {"cell": {"a": 8.313, "b": 8.178, "c": 15.227, "beta": 104.56}, "sites": [["Tl", "4e", 0.0285, -0.0011, 0.1259], ["Tl", "4e", 0.1906, 0.6035, 0.1299], ["Tl", "4e", 0.3879, 0.2097, 0.8571], ["Tl", "4e", 0.4029, 0.1758, 0.1094], ["Ti", "4e", 0.2088, 0.6117, 0.8788], ["S", "4e", 0.0437, 0.1763, 0.7134], ["S", "4e", 0.1782, 0.1122, 0.4618], ["S", "4e", 0.2996, 0.6682, 0.466], ["S", "4e", 0.3903, 0.5541, 0.795]], "relaxed_in": "r²SCAN+rVV10", "starting_structure": "a calculated one from the Materials Project"}, "values": {"band_gap_eV": 2.94, "gap_type": "indirect", "valence_top_at": "near k = (0.2, 0.17, 0.12)", "conduction_bottom_at": "near k = (0, 0.33, 0)", "least_direct_gap_eV": 2.97, "least_direct_gap_at": "near k = (0.2, 0.17, 0.12)", "band_gap_with_spin_orbit_eV": 2.72, "least_direct_gap_with_spin_orbit_eV": 2.76}, "ground_state": {"method": "r²SCAN+rVV10", "program": "dft", "energy_above_hull_meV_per_atom": 0, "band_gap_eV": 2.5, "band_gap_with_spin_orbit_eV": 2.33, "magnetic_order": "none"}, "notes_on_the_results": {"notes": ["At their nearest, the two edges' k-points lie 0.22 Å⁻¹ apart.", "The remaining notes are on the crystal's structure and ground state.", "The ground state's band edges weren't searched for again with spin–orbit coupling, so its gap with that may be too wide."]}, "run_times": {"this_property": ["HSE06 single point with band energies, 2 runs (36 atoms): 28 s (4 k-points, bands at 2 k-points) and 57 s (9 k-points, bands at 10 k-points) on 32 vCPUs (AMD EPYC).", "HSE06+SOC single point with band energies (36 atoms, 4 k-points, bands at 2 k-points): 2.4 min on 32 vCPUs (AMD EPYC).", "Together these used 2.0 vCPU-hours."]}}